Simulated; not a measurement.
{"formula": "LuNpO4", "space_group": "P4/mmm", "property": "relaxed structure and formation energy", "method": {"name": "r²SCAN", "program": "dft", "known_error": "On compounds of Pa to Cm in our tests, with or without rVV10, it missed over 50 measured formation enthalpies by 0.07 to 0.08 eV per atom and 147 volumes by 2.2% on average."}, "notes": ["A learned potential took the relaxation's first steps, and DFT finished it. No distortion of lower symmetry was looked for, except any that an order of spins or orbitals brings, so the crystal may be unstable against one.", "The values with spin–orbit coupling rest on a further run, with no atom moved and the spins started along c. All the others leave it out. With Pa to Cm we haven't tested the coupling's effect on the formation energy against measurement, and it can differ much between functionals and between programs.", "The hull is built from a list of measured and predicted phases of these elements, in the same method. Most of those were relaxed by a learned potential and then loosely by DFT, which in a few left the potential's cell as it was.", "In our tests the cohesive energies of Th to Cm missed by up to 1 eV per atom.", "The formation energy is relative to hcp Lu (ferromagnetic in r²SCAN, unlike the real metal; the moments lower that metal by about 25 meV per Lu atom), α-Np and O₂ molecules.", "A partly filled 5f shell has several states in r²SCAN, and a calculation can end in one that is up to 0.1 eV per atom above the lowest, with another gap and another ranking of the magnetic orders.", "The moments on neptunium are the spins alone, without the orbital moment, which opposes the spin and is usually as large or larger. The real moments on neptunium, and their order, may be quite different, or they may vanish.", "Neptunium has no stable isotope, so this crystal is radioactive.", "Its two gaps alone don't show whether spin–orbit coupling has inverted the bands.", "With spin–orbit coupling a gap in r²SCAN is usually too narrow, unless the bands are inverted, so it needn't be nearer the real one than the gap without.", "r²SCAN can choose the wrong magnetic order, or give one to a crystal that really has none."], "caution": "Some of these results are doubtful; see the notes after them.", "structure": {"cell": {"a": 3.732, "c": 5.265}, "sites": [["Lu", "1a", 0, 0, 0], ["Np", "1d", 0.5, 0.5, 0.5], ["O", "4i", 0, 0.5, 0.258]], "relaxed_in": "r²SCAN", "before_relaxation": {"source": "a calculated one, made by putting other elements into a structure from the Materials Project or the Crystallography Open Database and relaxing it with the learned potential PET-OMat", "space_group": "P4/mmm", "cell": {"a": 3.729, "c": 5.265}, "sites": [["Lu", "1a", 0, 0, 0], ["Np", "1d", 0.5, 0.5, 0.5], ["O", "4i", 0, 0.5, 0.2569]]}}, "values": {"formation_energy_eV_per_atom": -3.58, "energy_above_hull_meV_per_atom": 47, "cohesive_energy_eV_per_atom": 6.92, "band_gap_eV": 0.38, "gap_is_direct": false, "least_direct_gap_eV": 0.4, "density_g_per_cm3": 10.78, "volume_Å3_per_atom": 12.22, "magnetic_order": "ferromagnetic", "kind_of_order_is_decided_in_this_method": false, "net_moment_μB_per_formula_unit": 2.0, "formation_energy_with_spin_orbit_eV_per_atom": -3.6, "band_gap_with_spin_orbit_eV": 0.21, "dimensions_of_bonding": 3, "is_polar": false, "nearest_neighbours_Å": {"Np–O": 2.26, "Lu–O": 2.31}, "neighbours": {"Lu": "8 O at 2.31 Å [LuO₈ cube]", "Np": "8 O at 2.26 Å [NpO₈ cube]", "O": "2 Np at 2.26 Å and 2 Lu at 2.31 Å"}, "shortest_distances_of_other_pairs_Å": {"Lu–Np": 3.73, "Lu–Lu": 3.73, "Np–Np": 3.73}, "lowest_mixture_of_other_formulas": [{"formula": "Lu2NpO6", "space_group": "P4_2/mnm", "share_of_atoms": 0.643, "formation_energy_eV_per_atom": -3.533, "structure_is_by_analogy": true}, {"formula": "LuNp4O10", "space_group": "I4/m", "share_of_atoms": 0.357, "formation_energy_eV_per_atom": -3.649, "structure_is_by_analogy": true}], "energy_above_that_mixture_meV_per_atom": -6}, "notes_on_the_results": {"notes": ["Through its 8 O, Lu shares edges with 4 Lu and 8 Np. Through its 8 O, Np shares edges with 8 Lu and 4 Np.", "The crystal lies 47 meV per atom above another structure of this formula, one built by analogy with a form of TlNpO₄, in space group I4/mcm. That structure has a formation energy of −3.628 eV per atom and 12.5 Å³ per atom, and is listed with 12 atoms in its primitive cell. On its own mesh of k-points, that structure's gap is 0.8 eV in r²SCAN (a full calculation may find another magnetic order, and a gap that differs by about 1 eV).", "The relaxed crystal is itself among the listed phases, one built by analogy with a form of LuPaO₄.", "The magnetic order is undecided, since the lowest states are too close to rank with confidence.", "The gap depends on the order: in r²SCAN and on the same k-points, another state, with opposed spins and no net moment, has a gap that is 0.06 eV wider.", "The band gap is indirect, from Γ to Z. Both edges of the gap belong to the majority spin. The least direct gap within one spin lies at Γ. r²SCAN puts the filled 5f levels of neptunium too high and the empty ones too low, so the real gap may be much wider than r²SCAN's, as it was by 1.5 to 2 eV in our tests of three dioxides."]}, "run_times": {"relaxation_and_ground_state": ["r²SCAN single point, 12 runs: from 8 s (6 atoms, 108 k-points, spin-polarised) to 87 s (12 atoms, 128 k-points, spin-polarised, light settings) on 4 vCPUs, summing to 7.6 min.", "r²SCAN single point, 7 runs (spin-polarised, light settings): from 7 s (12 atoms, 128 k-points) to 34 s (24 atoms, 64 k-points) on 16 vCPUs (AMD EPYC), summing to 2.0 min.", "r²SCAN relaxation (6 atoms, 256 k-points, spin-polarised, 6 steps): 96 s on 4 vCPUs (Intel Xeon).", "r²SCAN single point with band energies, 3 runs (6 atoms, spin-polarised): from 9 s (150 k-points, bands at 15 k-points) to 65 s (512 k-points, bands at 157 k-points) on 4 vCPUs, summing to 94 s.", "r²SCAN+SOC single point with band energies (6 atoms, 150 k-points, bands at 15 k-points): 33 s on 4 vCPUs (AMD EPYC).", "r²SCAN+SOC single point with band energies (6 atoms, 150 k-points, with a search for the band edges over many further k-points): 26 s on 16 vCPUs (AMD EPYC).", "Together these used 84 vCPU-minutes."]}}